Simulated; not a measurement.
{"formula": "Na3Mg2UTe6", "space_group": "C2/m", "property": "band gap", "method": {"name": "HSE06, without phonons or spin–orbit coupling", "program": "dft", "known_error": "We have no test on such magnets, and in our tests on four magnetic dioxides of actinides HSE06 missed the measured gap by 0.3 eV on average."}, "notes": ["Whether the gap is direct is judged in the zone of the magnetic cell, which is twice as large as the crystal's primitive cell and folds its bands.", "Spin–orbit coupling, which is left out, splits a partly filled f shell, and may change this gap markedly.", "The remaining notes are on the crystal's structure and ground state.", "A partly filled 5f shell has several states in r²SCAN, and a calculation can end in one that is up to 0.1 eV per atom above the lowest, with another gap and another ranking of the magnetic orders.", "The ground state's moments on uranium are the spins alone, without the orbital moments that spin–orbit coupling brings. The real moments on uranium, and their order, may be quite different, or they may vanish.", "r²SCAN+rVV10 can choose the wrong magnetic order, or give one to a crystal that really has none."], "structure": {"cell": {"a": 7.417, "b": 12.836, "c": 7.817, "beta": 108.43}, "sites": [["Na", "2a", 0, 0, 0], ["Na", "4g", 0, 0.3355, 0], ["Mg", "4h", 0, 0.1671, 0.5], ["U", "2d", 0, 0.5, 0.5], ["Te", "4i", 0.2402, 0, 0.7257], ["Te", "8j", 0.243, 0.3326, 0.7277]], "relaxed_in": "r²SCAN+rVV10", "starting_structure": "a calculated one from the Alexandria database"}, "values": {"band_gap_eV": 1.25, "gap_type": "indirect", "least_direct_gap_eV": 1.32, "band_gap_with_spin_orbit_eV": null}, "ground_state": {"method": "r²SCAN+rVV10", "program": "dft", "energy_above_hull_meV_per_atom": 11, "band_gap_eV": 0.87, "band_gap_with_spin_orbit_eV": 0.81, "magnetic_order": "antiferromagnetic"}, "notes_on_the_results": {"notes": ["HSE06 with spin–orbit coupling isn't set up here for magnets. The change that the coupling makes in r²SCAN+rVV10 would leave a gap of 1.20 eV, but what it does to this partly filled shell there needn't hold in HSE06."]}, "run_times": {"this_property": ["HSE06 single point with band energies, 2 runs (24 atoms, 18 k-points, bands at 7 k-points, spin-polarised): 26 to 35 min each on 32 vCPUs (Intel Xeon).", "PBEsol+U single point, 2 runs (24 atoms, 4 k-points, spin-polarised): 38 s to 2.4 min each on 4 vCPUs (Intel Xeon).", "PBEsol+U search for the lowest filling of the orbitals (24 atoms, 4 k-points, spin-polarised, light settings): 12 min on 4 vCPUs (Intel Xeon).", "Together these used 33 vCPU-hours."]}}